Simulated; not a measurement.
{"formula": "HfZrCSe", "space_group": "P-3m1", "property": "electric field gradients and quadrupole couplings", "method": {"name": "r²SCAN", "program": "dft", "known_error": "In our tests on 74 crystals, 83 quadrupole couplings of various elements lay typically 10% from the measured ones, and within 25% four times in five, though small ones can be far off."}, "notes": ["The gradients are for atoms at rest. Vzz is the tensor's principal value of largest size. A coupling is the size of eQVzz/h, for the isotope's tabulated quadrupole moment Q (Stone, IAEA, INDC(NDS)-0833, 2021). A site's number counts its element's sites in the structure's order.", "Spin–orbit coupling is left out, which can move the gradients at and beside Hf. In our tests it moved some heavy elements' by next to nothing, and Bi's in Bi₂Se₃ by over half."], "structure": {"cell": {"a": 3.458, "c": 12.493}, "sites": [["Hf", "2d", "1/3", "2/3", 0.094], ["Zr", "2d", "1/3", "2/3", 0.4039], ["C", "1a", 0, 0, 0], ["C", "1b", 0, 0, 0.5], ["Se", "2d", "1/3", "2/3", 0.7537]], "relaxed_in": "r²SCAN", "starting_structure": "a calculated one from the Open Quantum Materials Database"}, "values": {"sites": {"Hf": {"Vzz_1e21_V_per_m2": 4.08, "asymmetry": 0.0, "Vzz_axis": "along c", "isotope": "177Hf", "quadrupole_coupling_size_MHz": 332, "highest_NQR_line_MHz": 71.2}, "Zr": {"Vzz_1e21_V_per_m2": 2.18, "asymmetry": 0.0, "isotope": "91Zr", "quadrupole_coupling_size_MHz": 9.28, "highest_NQR_line_MHz": 2.78}, "C1": {"Vzz_1e21_V_per_m2": 0.2, "asymmetry": 0.0}, "C2": {"Vzz_1e21_V_per_m2": 0.35, "asymmetry": 0.0}, "Se": {"Vzz_1e21_V_per_m2": 8.03, "asymmetry": 0.0}}}, "ground_state": {"method": "r²SCAN", "program": "dft", "energy_above_hull_meV_per_atom": 1, "magnetic_order": "none"}, "notes_on_the_results": {"notes": ["At Zr, C1, C2 and Se, a coarser mesh of k-points may change the gradient by up to a quarter, or by 0.04 × 10²¹ V/m² where it is small."]}, "run_times": {"this_property": ["r²SCAN single point with electric field gradients, 2 runs (8 atoms): 9 s (1,620 k-points) and 22 s (3,888 k-points) on 16 vCPUs (AMD EPYC)."]}}